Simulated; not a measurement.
{"formula": "GdMoO4F", "space_group": "P2_1/c", "property": "altermagnetism and spin splitting", "method": {"name": "r²SCAN", "program": "dft", "known_error": "Its classing of a given order agreed with a second analysis for all 137 antiferromagnets in our tests, so it is as sure as the calculated order and structure."}, "notes": ["These values belong to the calculated collinear order, which may well not be the real one, and another order would have others.", "The remaining notes are on the crystal's structure and ground state.", "In a wide-gap oxide of Ti, V, Nb, Ta, Mo or W, the gap in r²SCAN is typically 0 to 15% below the measured edge of absorption, by our tests.", "r²SCAN can choose the wrong magnetic order, or give one to a crystal that really has none."], "caution": "Some of these results are doubtful; see the notes after them.", "values": {"is_altermagnet": false, "largest_spin_moment_within_a_sphere_μB": 6.85, "best_other_order_less_best_altermagnet_meV_per_magnetic_atom": -0.2}, "structure": {"cell": {"a": 5.257, "b": 12.41, "c": 6.74, "beta": 112.95}, "sites": [["Gd", "4e", 0.1385, 0.0527, 0.2993], ["Mo", "4e", 0.4223, 0.1428, 0.8701], ["O", "4e", 0.1953, 0.0661, 0.9606], ["O", "4e", 0.2665, 0.6535, 0.4106], ["O", "4e", 0.308, 0.2257, 0.2927], ["O", "4e", 0.4939, 0.0695, 0.6658], ["F", "4e", 0.0459, 0.5991, 0.9616]], "relaxed_in": "r²SCAN", "starting_structure": "a calculated one from the Materials Project"}, "ground_state": {"method": "r²SCAN", "program": "dft", "energy_above_hull_meV_per_atom": 0, "magnetic_order": "antiferromagnetic", "kind_of_order_is_decided_in_this_method": false}, "notes_on_the_results": {"notes": ["In the calculated order, spins are opposed in all of the Gd–Gd pairs at 3.77 Å and in all at 3.94 Å. The real crystal's pattern can be another.", "It isn't an altermagnet, since an inversion takes one spin's atoms to the other's, which makes the two spins' bands the same at every k-point. Of the orders that were searched, the best altermagnet lies within 0.5 meV per Gd of it, which is too close to rank. That compares the best order of each sort on the structure and k-points of the search's rougher runs, and so leaves out what each gains by relaxing.", "The remaining notes are on the crystal's structure and ground state.", "The magnetic order is undecided, since the lowest states are too close to rank with confidence."]}}